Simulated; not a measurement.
{"formula": "PbIn2F4", "space_group": "I4/mmm", "property": "one free layer's structure and bands, and the energy to peel it off the crystal", "method": {"name": "r²SCAN+rVV10, with HSE06 for the gap that is marked so", "program": "dft", "known_error": "In our tests its exfoliation energies lay within the wide scatter of measurements for three crystals and 35% under the one measurement for a fourth, the gaps of 11 monolayers were on average a fifth narrower than tunnelling spectra give on a substrate (which itself narrows them), and the ionisation energies of three dichalcogenides were within 0.15 eV of the usual values on a substrate, so that with the narrow gaps their affinities came out 0.4 to 0.6 eV too large, while wide-gap BN's ionisation energy was 1.5 eV too small. Those tests were all without HSE06."}, "notes": ["The layer's other figures leave out spin–orbit coupling.", "The layer was relaxed with about 14 Å of vacuum between its images, keeping its symmetry, and wasn't tested for distortions or unstable vibrations. Its cell is converged to about 0.3% by its stress, with any steps made between relaxations in fixed cells.", "The space group and the ground state are the bulk crystal's, as are the sizes of the errors in the later notes, though their warnings about the method hold for the layer too."], "caution": "Some of these results are doubtful; see the notes after them.", "values": {"exfoliation_energy_meV_per_Å2": 28.5, "exfoliation_energy_meV_per_atom": 67, "layer_band_gap_eV": 2.94, "layer_gap_is_direct": false, "layer_least_direct_gap_eV": 3.31, "layer_valence_top_at": "M", "layer_conduction_bottom_at": "X", "layer_band_gap_hse06_eV": 3.38, "layer_band_gap_with_spin_orbit_eV": 2.85, "layer_ionisation_energy_eV": 5.52, "layer_electron_affinity_eV": 2.58, "layer_magnetic_order": "none", "layer_thickness_between_outermost_nuclei_Å": 5.85, "layer_strain_when_freed_percent": -0.5, "layer_spacing_in_the_crystal_Å": 7.85, "shortest_contact_between_layers_Å": 3.54}, "structure": {"free_layer": {"layer_group_in_its_standard_setting": "p4/mmm", "cell": {"a": 4.034, "b": 4.034, "gamma": 90.0}, "columns": ["element", "x", "y", "height_Å"], "atoms": [["Pb", 0.0, 0.0, 0.0], ["In", 0.5, 0.5, -2.925], ["In", 0.5, 0.5, 2.925], ["F", 0.0, 0.5, -1.531], ["F", 0.5, 0.0, -1.531], ["F", 0.0, 0.5, 1.531], ["F", 0.5, 0.0, 1.531]], "relaxed_in": "r²SCAN+rVV10"}, "bulk_crystal": {"cell": {"a": 4.053, "c": 15.692}, "sites": [["Pb", "2a", 0, 0, 0], ["In", "4e", 0, 0, 0.316], ["F", "8g", 0, 0.5, 0.0967]], "relaxed_in": "r²SCAN+rVV10", "starting_structure": "a calculated one from the Alexandria database"}}, "ground_state": {"method": "r²SCAN+rVV10", "program": "dft", "energy_above_hull_meV_per_atom": 60, "magnetic_order": "none"}, "notes_on_the_results": {"notes": ["Where the edges lie is less sure than the gap, since other valleys may come close.", "In HSE06, by the DFT code, at the same positions and without spin–orbit coupling, the layer's gap is 3.38 eV, indirect by 0.41 eV. The crystal's gap in HSE06 is 1.21 eV.", "In the DFT code's r²SCAN+rVV10, the layer's gap is 2.85 eV with spin–orbit coupling and 2.94 eV without.", "The shortest contact between the crystal's layers is In–In, which may be partly a chemical bond, unlike those in the van der Waals crystals of our tests.", "The remaining notes are on the crystal's structure and ground state.", "Spin–orbit coupling narrows the gap in r²SCAN+rVV10 little, if at all. In our tests on such compounds of Pb, Bi or Po, that gap was typically 20 to 30% narrower than HSE06's, which may itself be too wide."]}, "run_times": {"this_property": ["r²SCAN+rVV10 single point, 5 runs (7 atoms): from 6 s (36 k-points, cell with vacuum) to 21 s (320 k-points) on 4 vCPUs, summing to 50 s.", "r²SCAN+rVV10 relaxation in a fixed cell, 3 runs (7 atoms, 64 k-points, cell with vacuum, 4 steps): 10 to 17 s each on 4 vCPUs, summing to 37 s.", "r²SCAN+rVV10 single point with band energies, 4 runs (7 atoms, cell with vacuum): from 7 s (32 k-points, bands at 20 k-points) to 16 s (36 k-points, bands at 39 k-points) on 4 vCPUs, summing to 51 s.", "HSE06 single point with band energies, 2 runs (7 atoms): 8 s (36 k-points, bands at 1 k-point) and 16 s (147 k-points, bands at 3 k-points) on 16 vCPUs.", "r²SCAN+rVV10+SOC single point with band energies (7 atoms, 25 k-points, bands at 13 k-points, cell with vacuum): 21 s on 16 vCPUs (Intel Xeon).", "Together these used 21 vCPU-minutes."]}}